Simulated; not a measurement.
{"formula": "HfPdAl2", "space_group": "Cmcm", "property": "orbital make-up of the electronic states", "method": {"name": "r²SCAN, with Löwdin's projections of the states", "program": "our DFT code", "known_error": "In our tests on 61 crystals, our DFT code and VASP agreed within 0.05 eV on a centre and 1 point on a share nine times in ten, but another choice of orbitals often changes a share by 10 to 60% of itself, and typically moves a centre by 0.1 eV, or by 0.3 for an early metal's d and 0.7 for a metal's p."}, "notes": ["Our DFT code projects the states on free atoms' orbitals, made orthogonal by Löwdin's method, and our own script averages over energy, so counts and shares are approximate.", "A shell's centre is the mean energy of the middle 80% of its filled states, over all its element's atoms, and its marks are the means around their 10% and 90% points. Its count includes its share of the bonds, so a formally empty shell has one too.", "Energies are from the Fermi level, and states are counted down to −12 eV, or −17 for Hf 5d and Al 3p. A shell may have gaps between its marks, so its centre is a mean and needn't be a level. Weight in a distant band can pull a mark far out, and the centre too.", "Densities of states are of both spins, and are converged to about 5%, except beside narrow peaks and in dips. Those at the Fermi level are averaged over about 0.1 eV, so beside a steep edge they take in its tail.", "The rest of the states lies in shells that aren't named, such as most elements' outer s, or in no orbital, as between the atoms. Most metals' empty p shells aren't projected on, so their neighbours' counts and shares take in part of that weight.", "These states are calculated without spin–orbit coupling, which would split Hf 5d."], "structure": {"cell": {"a": 4.196, "b": 9.823, "c": 6.501}, "sites": [["Hf", "4c", 0, 0.0698, 0.25], ["Pd", "4c", 0, 0.7909, 0.25], ["Al", "8f", 0, 0.3683, 0.0488]], "relaxed_in": "r²SCAN", "starting_structure": "a calculated one from the Alexandria database"}, "values": {"filled_shells": {"Hf 5d": {"electrons_per_atom": 3.0, "centre_eV": -2.53, "lower_mark_eV": -6.2, "upper_mark_eV": -0.6}, "Pd 4d": {"electrons_per_atom": 9.2, "centre_eV": -4.6, "lower_mark_eV": -5.9, "upper_mark_eV": -2.9}, "Al 3p": {"electrons_per_atom": 2.3, "centre_eV": -3.62, "lower_mark_eV": -7.3, "upper_mark_eV": -1.1}}, "states_at_the_fermi_level_per_eV_per_atom": 0.32, "mean_states_per_eV_per_atom_in_ranges_from_the_fermi_level": {"−1.5 to 0 eV": 0.42, "−0.3 to 0 eV": 0.26, "0 to 0.3 eV": 0.46, "0 to 1.5 eV": 0.51}, "shares_at_the_fermi_level_percent": {"Hf 5d": 54, "Al 3p": 25, "Pd 4d": 11, "the rest": 10}, "states_at_the_fermi_level_per_eV_per_atom_of_its_element": {"Hf 5d": 0.7, "Pd 4d": 0.14, "Al 3p": 0.16}}, "ground_state": {"method": "r²SCAN", "program": "our DFT code", "energy_above_hull_meV_per_atom": 47, "magnetic_order": "none"}, "notes_on_the_results": {"notes": ["Within 1.5 eV of the Fermi level the density of states, per eV and atom and averaged over about 0.1 eV, is highest (0.73) at −1.20 eV. Within 1.5 eV of the Fermi level it is lowest (0.20) at −0.50 eV."]}, "run_times": {"this_property": ["Our DFT code, r²SCAN single point with density of states (8 atoms, 486 k-points, 2,890-point k-mesh for the density of states): 25 s on 16 vCPUs (AMD EPYC)."]}}